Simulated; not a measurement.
{"formula": "Zr3Ga", "space_group": "Pm-3m", "property": "orbital make-up of the electronic states", "method": {"name": "r²SCAN, with Löwdin's projections of the states", "program": "our DFT code", "known_error": "In our tests on 61 crystals, our DFT code and VASP agreed within 0.05 eV on a centre and 1 point on a share nine times in ten, but another choice of orbitals often changes a share by 10 to 60% of itself, and typically moves a centre by 0.1 eV, or by 0.3 for an early metal's d and 0.7 for a metal's p."}, "notes": ["Our DFT code projects the states on free atoms' orbitals, made orthogonal by Löwdin's method, and our own script averages over energy, so counts and shares are approximate.", "A shell's centre is the mean energy of the middle 80% of its filled states, over all its element's atoms, and its marks are the means around their 10% and 90% points. Its count includes its share of the bonds, so a formally empty shell has one too.", "Energies are from the Fermi level, and states are counted down to −17 eV. A shell may have gaps between its marks, so its centre is a mean and needn't be a level. Weight in a distant band can pull a mark far out, and the centre too.", "Densities of states are of both spins, and are converged to about 5%, except beside narrow peaks and in dips. Those at the Fermi level are averaged over about 0.1 eV, so beside a steep edge they take in its tail.", "The rest of the states lies in shells that aren't named, such as most elements' outer s, or in no orbital, as between the atoms. Most metals' empty p shells aren't projected on, so their neighbours' counts and shares take in part of that weight."], "caution": "The crystal's structure or ground state is in some doubt; see the notes after the results.", "values": {"filled_shells": {"Zr 4d": {"electrons_per_atom": 3.1, "centre_eV": -1.54, "lower_mark_eV": -3.7, "upper_mark_eV": -0.3}, "Ga 4s": {"electrons_per_atom": 1.1, "centre_eV": -6.8, "lower_mark_eV": -7.5, "upper_mark_eV": -5.3}, "Ga 4p": {"electrons_per_atom": 2.5, "centre_eV": -2.36, "lower_mark_eV": -3.8, "upper_mark_eV": -1.0}}, "states_at_the_fermi_level_per_eV_per_atom": 0.64, "mean_states_per_eV_per_atom_in_ranges_from_the_fermi_level": {"−1.5 to 0 eV": 0.88, "−0.3 to 0 eV": 0.88, "0 to 0.3 eV": 0.53, "0 to 1.5 eV": 0.85}, "shares_at_the_fermi_level_percent": {"Zr 4d": 82, "Ga 4p": 8, "Ga 4s": 1, "the rest": 9}, "states_at_the_fermi_level_per_eV_per_atom_of_its_element": {"Zr 4d": 0.7, "Ga 4s": 0.015, "Ga 4p": 0.21}}, "structure": {"cell": {"a": 4.343}, "sites": [["Zr", "3c", 0, 0.5, 0.5], ["Ga", "1a", 0, 0, 0]], "relaxed_in": "r²SCAN", "starting_structure": "a calculated one from the Materials Project"}, "ground_state": {"method": "r²SCAN", "program": "our DFT code", "energy_above_hull_meV_per_atom": 47, "magnetic_order": "none"}, "notes_on_the_results": {"notes": ["Within 1.5 eV of the Fermi level the density of states, per eV and atom and averaged over about 0.1 eV, is highest (1.79) at +0.60 eV. It stays above half of that from +0.33 to +0.97 eV. Within 1.5 eV of the Fermi level it is lowest (0.15) at +1.45 eV.", "The remaining notes are on the crystal's structure and ground state.", "Only estimates put some other structures of this formula higher, so one may still be lower. They rest partly on a stored DFT result in VASP's r²SCAN+D4, shifted by a fit to the scale of our DFT code's r²SCAN, and partly on a structure that a learned potential relaxed, and DFT didn't."]}, "run_times": {"this_property": ["Our DFT code, r²SCAN single point with density of states (4 atoms, 8×8×8 k-mesh, 15×15×15 k-mesh for the density of states): 11 s on 4 vCPUs (Intel Xeon)."]}}